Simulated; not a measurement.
{"formula": "Hf4Ni15Al", "space_group": "P4/mmm", "property": "plasma frequency and Fermi velocity", "method": {"name": "r²SCAN", "program": "The DFT code and BoltzTraP2 26.3.1", "known_error": "In our tests on 28 metals, its plasma frequencies missed the measured ones by 13% in the median and were mostly too high, most of all in the magnets Fe and FeSn, at 1.7 and 2.6 times the measured."}, "notes": ["BoltzTraP2 interpolated the bands from 240 irreducible k-points. The sums over the Fermi surface are at 300 K, without spin–orbit coupling. The plasma frequency is Drude's, unscreened. All electrons are taken to have one mean free path λ, which isn't calculated. Correlations that make electrons heavier are left out.", "These are the figures of the magnetic order that is given, and can change much with that order."], "caution": "The crystal's structure or ground state is in some doubt; see the notes after the results.", "structure": {"cell": {"a": 3.674, "c": 18.158}, "sites": [["Hf", "2g", 0, 0, 0.192], ["Hf", "2g", 0, 0, 0.3973], ["Ni", "1c", 0.5, 0.5, 0], ["Ni", "2e", 0, 0.5, 0.5], ["Ni", "2h", 0.5, 0.5, 0.1946], ["Ni", "2h", 0.5, 0.5, 0.3986], ["Ni", "4i", 0, 0.5, 0.0917], ["Ni", "4i", 0, 0.5, 0.2962], ["Al", "1a", 0, 0, 0]], "relaxed_in": "r²SCAN", "starting_structure": "a calculated one from the Alexandria database"}, "values": {"plasma_frequency_eV": 1.97, "rms_fermi_velocity_1e5_m_per_s": 2.55, "resistivity_times_mean_free_path_1e-16_ohm_m2": 47.8, "lowest_plasma_frequency_eV": 1.35, "highest_plasma_frequency_eV": 2.22, "resistivity_times_mean_free_path_along_best_axis_1e-16_ohm_m2": 36.7, "resistivity_times_mean_free_path_along_worst_axis_1e-16_ohm_m2": 121, "spin_polarisation_of_current_percent": 23}, "ground_state": {"method": "r²SCAN", "program": "dft", "energy_above_hull_meV_per_atom": 14, "magnetic_order": "ferromagnetic", "kind_of_order_is_decided_in_this_method": false}, "notes_on_the_results": {"notes": ["The plasma frequency is 2.22 eV in the ab plane and 1.35 along c, with a root mean square of 1.97.", "The resistivity times λ is 36.7 × 10⁻¹⁶ Ω m² in the ab plane and 121 along c, with a harmonic mean of 47.8.", "The mean plasma frequency is 1.55 eV for the majority spin and 1.22 eV for the minority spin, which add in squares. In these sums the two spins have 0.03 and 0.25 states per eV and atom, with root-mean-square velocities of 5.70 and 1.69 × 10⁵ m/s. With one relaxation time, the current's spin polarisation is 23%, in favour of the majority spin.", "The remaining notes are on the crystal's structure and ground state.", "The magnetic order is undecided, since the lowest states are too close to rank with confidence. DFT often gives a metal weak moments that the real one lacks, so this one's may not be real."]}, "run_times": {"this_property": ["r²SCAN single point with band energies, 7 runs (20 atoms, 900 k-points, spin-polarised): from 52 s (bands at 45 k-points) to 3.5 min (bands at 160 k-points) on 16 vCPUs, summing to 14 min.", "BoltzTraP2, band interpolation and Boltzmann transport, 3 runs (20 atoms, 26 bands): from 8 s (45 irreducible k-points) to 11 s (240 irreducible k-points) on 4 vCPUs, summing to 27 s.", "Together these used 3.9 vCPU-hours."]}}